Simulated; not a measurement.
{"formula": "Rh4CuGa3", "space_group": "Pmmm", "property": "relaxed structure and formation energy", "method": {"name": "r²SCAN", "program": "dft", "known_error": "On alloys and other crystals with few anions or none in our tests, it missed measured formation enthalpies by 0.05 eV per atom and volumes by 1.5% on average. Its competing phases and elements may have used any of our builds. Put on one zero, their energies agreed within 0.13 meV per atom in nine of ten, but about one magnetic run in fifty ended in another state."}, "notes": ["A learned potential took the relaxation's first steps, and DFT finished it. No distortion of lower symmetry was looked for, except any that an order of spins or orbitals brings, so the crystal may be unstable against one.", "The hull is built from a list of measured and predicted phases of these elements, in the same method. Most of those were relaxed by a learned potential and then loosely by DFT, which in a few left the potential's cell as it was.", "In our tests the cohesive energies of 22 transition metals missed by 0.4 eV per atom on average, and a compound carries its elements' errors in proportion.", "The states at the Fermi level are averaged over about 0.1 eV.", "A label such as Rh1 counts that element's sites, in the structure's order.", "The formation energy is relative to fcc Rh, fcc Cu and α-Ga."], "values": {"formation_energy_eV_per_atom": -0.603, "energy_above_hull_meV_per_atom": 24, "cohesive_energy_eV_per_atom": 4.87, "band_gap_eV": 0.0, "states_at_fermi_level_per_eV_per_atom": 0.42, "unenhanced_sommerfeld_coefficient_mJ_per_K2_per_mol_of_atoms": 1.0, "density_g_per_cm3": 10.69, "volume_Å3_per_atom": 13.28, "magnetic_order": "none", "dimensions_of_bonding": 3, "is_polar": false, "nearest_neighbours_Å": {"Rh–Ga": 2.53, "Rh–Cu": 2.58}, "neighbours": {"Rh1": "4 Ga at 2.53 Å, 4 Cu at 2.58 Å and 6 Rh (2 at 2.99 and 4 at 3.02 Å)", "Rh2": "8 Ga (4 at 2.58 and 4 at 2.64 Å) and 6 Rh (4 at 2.95 and 2 at 2.99 Å)", "Rh3": "6 Ga (2 at 2.54 and 4 at 2.59 Å), 2 Cu at 2.63 Å and 6 Rh (2 at 2.95, 2 at 2.99 and 2 at 3.02 Å)", "Cu": "8 Rh (4 at 2.58 and 4 at 2.63 Å), 4 Ga at 2.93 Å and 2 Cu at 2.99 Å", "Ga1": "8 Rh (4 at 2.54 and 4 at 2.58 Å) and 6 Ga (2 at 2.99 and 4 at 3.03 Å)", "Ga2": "8 Rh (2 at 2.53, 4 at 2.59 and 2 at 2.64 Å), 2 Cu at 2.93 Å and 4 Ga (2 at 2.99 and 2 at 3.03 Å)"}, "lowest_mixture_of_other_formulas": [{"formula": "Rh6CuGa5", "space_group": "Cmmm", "share_of_atoms": 0.5, "formation_energy_eV_per_atom": -0.674, "structure_is_from": "Alexandria"}, {"formula": "Rh3CuGa2", "space_group": "P-3m1", "share_of_atoms": 0.5, "formation_energy_eV_per_atom": -0.564, "structure_is_by_analogy": true}], "energy_above_that_mixture_meV_per_atom": 16}, "structure": {"cell": {"a": 2.987, "b": 4.218, "c": 8.434}, "sites": [["Rh", "1a", 0, 0, 0], ["Rh", "1c", 0, 0, 0.5], ["Rh", "2r", 0, 0.5, 0.2561], ["Cu", "1f", 0.5, 0.5, 0], ["Ga", "1h", 0.5, 0.5, 0.5], ["Ga", "2s", 0.5, 0, 0.2416]], "relaxed_in": "r²SCAN", "before_relaxation": {"source": "a calculated one from the Alexandria database", "space_group": "Pmmm", "cell": {"a": 3.023, "b": 4.273, "c": 8.549}, "sites": [["Rh", "1a", 0, 0, 0], ["Rh", "1c", 0, 0, 0.5], ["Rh", "2r", 0, 0.5, 0.2566], ["Cu", "1f", 0.5, 0.5, 0], ["Ga", "1h", 0.5, 0.5, 0.5], ["Ga", "2s", 0.5, 0, 0.2412]]}}, "notes_on_the_results": {"notes": ["The crystal lies 24 meV per atom above another structure of this formula, one built by analogy with a form of ErRh₄Ga₃, in space group R-3m. That structure has a formation energy of −0.626 eV per atom and 13.3 Å³ per atom, and is listed with 8 atoms in its primitive cell. On its own mesh of k-points, that structure's gap is zero in r²SCAN.", "The relaxed crystal is itself among the listed phases, one from Alexandria.", "No lower state came from starting with parallel or opposed spins."]}, "run_times": {"relaxation_and_ground_state": ["The learned potential PET-MAD, first guess at the structure, which DFT may not use (8 atoms): 11 s on 4 vCPUs (AMD EPYC).", "r²SCAN single point, 9 runs (8 atoms): from 8 s (288 k-points, light settings) to 19 s (288 k-points, spin-polarised, light settings) on 4 vCPUs (AMD EPYC), summing to 2.0 min.", "r²SCAN single point, 4 runs (16 atoms, spin-polarised, light settings): from 12 s to 16 s (both of those: 168 k-points) on 16 vCPUs (AMD EPYC), summing to 54 s.", "r²SCAN relaxation (8 atoms, 378 k-points, 4 steps): 9 s on 16 vCPUs (AMD EPYC).", "r²SCAN single point with band energies (8 atoms, 420 k-points, bands at 366 k-points): 10 s on 16 vCPUs (AMD EPYC).", "Together these used 28 vCPU-minutes."]}}